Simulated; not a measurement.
{"formula": "RbCoNpS3", "space_group": "P2_1/m", "property": "effective masses", "method": {"name": "r²SCAN+rVV10 without spin–orbit coupling or phonons, as the bare bands' conductivity masses, averaged over each edge's carriers at 300 K", "program": "The DFT code and BoltzTraP2 26.3.1"}, "notes": ["A carrier's mass is the harmonic mean over directions.", "The distance to the next band is the least at one k-point, among the states within 0.1 eV of the edge.", "The masses are averaged over magnetic domains.", "The moments are held in their order, which a real crystal may have lost at 300 K. Another order, even of nearly the same energy, can halve or double a heavy mass.", "In reality an actinide's 5f bands are much changed by spin–orbit coupling and by correlation, which are left out, so the figures for any edge that is made of them are only a rough guide.", "The remaining notes are on the crystal's structure and ground state.", "A partly filled 5f shell has several states in r²SCAN, and a calculation can end in one that is up to 0.1 eV per atom above the lowest, with another gap and another ranking of the magnetic orders.", "The ground state's moments on neptunium are the spins alone, without the orbital moments that spin–orbit coupling brings. The real moments on neptunium, and their order, may be quite different, or they may vanish.", "r²SCAN puts the filled 5f levels of neptunium too high and the empty ones too low, so the real gap may be much wider than r²SCAN's.", "r²SCAN+rVV10 can choose the wrong magnetic order, or give one to a crystal that really has none."], "caution": "Some of these results are doubtful; see the notes after them.", "structure": {"cell": {"a": 9.014, "b": 3.956, "c": 9.221, "beta": 109}, "sites": [["Rb", "2e", 0.2057, 0.25, 0.2414], ["Co", "2e", 0.0765, 0.25, 0.5992], ["Np", "2e", 0.6789, 0.25, 0.1588], ["S", "2e", 0.1205, 0.25, 0.8581], ["S", "2e", 0.5365, 0.25, 0.8448], ["S", "2e", 0.8142, 0.25, 0.4653]], "relaxed_in": "r²SCAN+rVV10", "starting_structure": "a calculated one from the Alexandria database"}, "values": {"electron_mass_mₑ": 3.1, "electron_masses_by_direction_mₑ": {"along [101]": 1.1, "along b": 17, "along [10−1]": 36}, "electron_density_of_states_mass_mₑ": 4.5, "effective_density_of_conduction_states_at_300_K_per_cm3": 2.4e+20, "distance_to_the_next_conduction_band_of_its_spin_eV": 0.31, "hole_mass_mₑ": 5.4, "hole_masses_by_direction_mₑ": {"at 2° from [101]": 2.5, "along b": 12, "at 4° from [10−1]": 14}, "hole_density_of_states_mass_mₑ": 5.1, "effective_density_of_valence_states_at_300_K_per_cm3": 2.9e+20, "distance_to_the_next_valence_band_of_its_spin_eV": 0.15}, "ground_state": {"method": "r²SCAN+rVV10", "program": "dft", "energy_above_hull_meV_per_atom": 18, "magnetic_order": "antiferromagnetic"}, "notes_on_the_results": {"notes": ["HSE06 puts a band edge in another valley, so the masses may differ from these.", "The gap of these bands, 0.27 eV, is well under HSE06's, 0.83, so their edges may be other states than the real ones, or have other shapes.", "The real crystal may be a metal, without these band edges.", "The magnetic cell is twice as large as the crystal's primitive cell. That folds the bands, so the next band can be the same one, brought from another wavevector.", "The remaining notes are on the crystal's structure and ground state.", "In its magnetic order, a distortion shifts atoms by up to 0.02 Å, which is averaged out in the structure that is given."], "on_the_method": {"known_error": "We have no test on magnets or on bands as narrow as its electrons' and holes', whose masses depend strongly on the functional, and whose real carriers often hop as small polarons."}}, "run_times": {"this_property": ["r²SCAN+rVV10 single point with band energies, 5 runs (24 atoms, 200 k-points, spin-polarised): from 5.0 min (bands at 51 k-points) to 23 min (bands at 320 k-points) on 16 vCPUs, summing to 71 min.", "BoltzTraP2, band interpolation and Boltzmann transport (24 atoms, 14 bands, 585 irreducible k-points): 5 s on 4 vCPUs (AMD EPYC).", "Together these used 19 vCPU-hours."]}}